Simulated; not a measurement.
{"formula": "Sc2Cu2Zn3", "space_group": "C2/m", "property": "optical response and colour of a metal", "method": {"name": "r²SCAN", "program": "dft", "known_error": "In our tests on 21 metals, its reflectance near 633 nm missed the measured one by 4 percentage points in the median, but by 19 to 28 in copper, TiN and AuAl₂, and in an earlier test by 38 in VN."}, "notes": ["The spectrum is that of independent particles, without local fields or spin–orbit coupling. The free electrons' damping isn't calculated, but taken as 0.1 eV. The transitions between bands are smeared by 0.1 eV, and their lifetimes, which would smooth peaks and dips, are left out.", "A reflectance is a flat surface's at normal incidence, and the colour is that of its mirror reflection in daylight. They and ε are means over polarisations. The film is free-standing and has that mean ε, and the sunlight is AM1.5G. The sphere is far smaller than the wavelength, and a value for a range is a mean over photon energy.", "r²SCAN puts the filled d bands of Cu too high, so any transitions from them begin too low, in a true metal by some tenths of an eV.", "The lowest plasmon is taken as the first energy at which ε₁ rises through zero with an ε₂ under 2, or under 5 if that zero is sharp. The strongest peak of energy loss can lie far higher. Over 8 eV ε₁ often grazes zero, so the plasmon can be many eV wide, and another zero could have counted. Its energy hasn't been tested against measurement."], "structure": {"cell": {"a": 9.038, "b": 4.129, "c": 6.35, "beta": 111.79}, "sites": [["Sc", "4i", 0.3568, 0, 0.2282], ["Cu", "4i", 0.355, 0, 0.7947], ["Zn", "2a", 0, 0, 0], ["Zn", "4i", 0.1196, 0, 0.4354]], "relaxed_in": "r²SCAN", "starting_structure": "a calculated one from the Alexandria database"}, "values": {"unscreened_plasma_energy_of_free_electrons_eV": 3.85, "least_unscreened_plasma_energy_over_polarisations_eV": 2.99, "polarisation_of_plasmon_and_onset": "in the direction in which the crystal conducts best", "lowest_plasmon_eV": 13.19, "interband_onset_eV": null, "reflectance_percent": {"450 nm": 51, "550 nm": 57, "633 nm": 60, "650 nm": 61}, "permittivity_at_633_nm": {"ε1": -7.4, "ε2": 16}, "interband_ε2": {"0.5 eV": 91, "0.75 eV": 72, "1 eV": 45, "1.25 eV": 31, "1.5 eV": 22, "2 eV": 16, "3 eV": 9.5, "5 eV": 10}, "plasmonic_quality_−ε1/ε2_at_633_nm": 0.45, "colour_CIELAB": {"L*": 80, "a*": 1, "b*": 6, "C*": 6}, "sunlight_absorbed_by_an_opaque_piece_percent": 36, "daylight_through_a_10_nm_film_percent": 30, "width_of_hyperbolic_range_eV": 0.0, "absorption_of_a_small_sphere_in_water_um2_per_um3": {"400 to 700 nm": 21, "700 to 1350 nm": 4.9}, "mean_interband_ε2_from_800_to_2500_nm": 50}, "ground_state": {"method": "r²SCAN", "program": "dft", "energy_above_hull_meV_per_atom": 18, "magnetic_order": "none"}, "notes_on_the_results": {"notes": ["The free electrons' plasma energy is 3.85 eV (4.7 along b, 3.6 at 51° from c and 3.0 at 29° from a). The plasmon is given for light polarised in the direction in which the crystal conducts best. That polarisation's ε₁ first rises through zero at 2.79 eV, but with an ε₂ of 9.2 that is too damped to count as a plasmon. The lowest zero that is sharp, or has little loss, is the plasmon at 13.19 eV.", "Up to 8 eV, the mean ε₂ of the transitions between bands has a local peak of 10 at 4.8 eV. For light polarised in the direction in which the crystal conducts best, the ε₂ of the transitions between bands is already over 1 at 0.3 eV, the lowest energy that is looked at, so no onset is given. A clear window, in which it stays under 1 just above the plasmon, is looked for only where the plasmon lies under 5 eV.", "At 633 nm, depending on the polarisation, the reflectance runs from 57 to 66%, a contrast of 9 points.", "The absorption of a small sphere of it in water has no strong, clear peak between 0.5 and 5 eV, but rises to 54 μm² per μm³ by 5 eV. The sphere's plasmon needs ε₁ near −3.5 and a small ε₂.", "From 3.08 eV to 4.85 eV, ε₁ is negative for one polarisation and positive for another, and that is the widest of several such stretches. But to count as hyperbolic it has to be larger in size than ε₂ in both, and no such range is 0.05 eV wide. Within that stretch it comes nearest at 3.69 eV, where ε is −2.1 + 6.9i at 9° from a and 2.2 + 7.1i along b."]}, "run_times": {"this_property": ["r²SCAN single point with independent-particle optics (7 atoms, 525 k-points, 93 bands, k·p interpolation between the k-points): 2.2 min on 4 vCPUs (AMD EPYC)."]}}